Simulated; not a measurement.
{"series": "Grain boundaries in Zr (hcp): symmetric tilt about [1-100]", "what_changes": "the tilt angle, which is 0° on (0001)", "about": "These values are gathered from the members' own records, and the series may have further members that aren't given here. A pair of members is compared in the methods that have both. The methods disagree on it if two put it in opposite orders, each by more than any stated margin, and it's otherwise too close to tell if one is within that margin. Signs are counted likewise. A percentage is null where the mean size is within the margin. Agreement between methods doesn't show that they're right.", "quantities": [{"quantity": "the boundary's energy, in J/m²", "methods_and_checks": ["DFT at 0 K in the DFT code, on the lowest form that a search with potentials found, but for any that was set aside. r²SCAN relaxed it, and PBEsol and RPBE are single points, scaled to their own bulk volumes. The parted faces keep the boundary's repeat, with no larger reconstruction, and may keep part of the boundary. This sort missed its lab check, of clean boundaries in metals. The median of three of our higher-energy boundaries stood for a polycrystal. The energies were measured hot, and ours are at 0 K. Works of separation are unchecked."], "members": [{"member": "44°, (11-28)[1-100] symmetric tilt boundary", "note": "In our r²SCAN single points the ω phase lies about 15 meV an atom below hcp, so an ω-like core would be favoured. With all its atoms free, the cleaved cell's thin grains or its second boundary changed, and r²SCAN's work of separation was 2.83 J/m². So the half of it around that boundary was held, which can leave the work a few per cent high. The grains are distorted even in their middles (an atom's neighbours lie up to 0.30 Å from their places), so the two boundaries interact. 71% of the cell's atoms fit neither grain, so this is a wide layer, perhaps of another phase, whose energy needn't be a sharp boundary's and may depend on the cell.", "r²SCAN": 0.631, "PBEsol": 0.614, "RPBE": 0.628}, {"member": "49°, (11-27)[1-100] symmetric tilt boundary", "note": "In our r²SCAN single points the ω phase lies about 15 meV an atom below hcp, so an ω-like core would be favoured. The grains are distorted even in their middles (an atom's neighbours lie up to 0.22 Å from their places), so the two boundaries interact. 64% of the cell's atoms fit neither grain, so this is a wide layer, perhaps of another phase, whose energy needn't be a sharp boundary's and may depend on the cell.", "r²SCAN": 0.7, "PBEsol": 0.663, "RPBE": 0.678}, {"member": "56°, (11-26)[1-100] symmetric tilt boundary", "note": "In our r²SCAN single points the ω phase lies about 15 meV an atom below hcp, so an ω-like core would be favoured. Few or none of the search's random starts led straight to this form, so a lower one may well exist. With all its atoms free, the cleaved cell's thin grains or its second boundary changed, and r²SCAN's work of separation was 2.60 J/m². So the half of it around that boundary was held, which can leave the work a few per cent high. The grains are distorted even in their middles (an atom's neighbours lie up to 0.21 Å from their places), so the two boundaries interact. ", "r²SCAN": 0.625, "PBEsol": 0.583, "RPBE": 0.586}, {"member": "65°, (11-25)[1-100] symmetric tilt boundary", "note": "In our r²SCAN single points the ω phase lies about 15 meV an atom below hcp, so an ω-like core would be favoured. With all its atoms free, the cleaved cell's thin grains or its second boundary changed, and r²SCAN's work of separation was 2.53 J/m². So the half of it around that boundary was held, which can leave the work a few per cent high. The grains are distorted even in their middles (an atom's neighbours lie up to 0.19 Å from their places), so the two boundaries interact. 50% of the cell's atoms fit neither grain, so this is a wide layer, perhaps of another phase, whose energy needn't be a sharp boundary's and may depend on the cell.", "r²SCAN": 0.684, "PBEsol": 0.664, "RPBE": 0.663}, {"member": "77°, (11-24)[1-100] symmetric tilt boundary", "note": "In our r²SCAN single points the ω phase lies about 15 meV an atom below hcp, so an ω-like core would be favoured. A lower candidate was set aside, since its grains had distorted to their middles or its relaxation hadn't ended. With all its atoms free, the cleaved cell's thin grains or its second boundary changed, and r²SCAN's work of separation was 2.90 J/m². So the half of it around that boundary was held, which can leave the work a few per cent high. The grains are distorted even in their middles (an atom's neighbours lie up to 0.15 Å from their places), so the two boundaries interact. 54% of the cell's atoms fit neither grain, so this is a wide layer, perhaps of another phase, whose energy needn't be a sharp boundary's and may depend on the cell.", "r²SCAN": 0.494, "PBEsol": 0.52, "RPBE": 0.514}, {"member": "94°, (11-23)[1-100] symmetric tilt boundary", "note": "In our r²SCAN single points the ω phase lies about 15 meV an atom below hcp, so an ω-like core would be favoured. A lower candidate was set aside, since its grains had distorted to their middles or its relaxation hadn't ended. The grains are distorted even in their middles (an atom's neighbours lie up to 0.14 Å from their places), so the two boundaries interact. 52% of the cell's atoms fit neither grain, so this is a wide layer, perhaps of another phase, whose energy needn't be a sharp boundary's and may depend on the cell.", "r²SCAN": 0.68, "PBEsol": 0.68, "RPBE": 0.671}, {"member": "104°, (22-45)[1-100] symmetric tilt boundary", "note": "In our r²SCAN single points the ω phase lies about 15 meV an atom below hcp, so an ω-like core would be favoured. With all its atoms free, the cleaved cell's thin grains or its second boundary changed, and r²SCAN's work of separation was 2.93 J/m². So the half of it around that boundary was held, which can leave the work a few per cent high. The grains are distorted even in their middles (an atom's neighbours lie up to 0.25 Å from their places), so the two boundaries interact. 61% of the cell's atoms fit neither grain, so this is a wide layer, perhaps of another phase, whose energy needn't be a sharp boundary's and may depend on the cell.", "r²SCAN": 0.6, "PBEsol": 0.606, "RPBE": 0.612}, {"member": "116°, (11-22)[1-100] symmetric tilt boundary", "note": "In our r²SCAN single points the ω phase lies about 15 meV an atom below hcp, so an ω-like core would be favoured. A lower candidate was set aside, since its grains had distorted to their middles or its relaxation hadn't ended. With all its atoms free, the cleaved cell's thin grains or its second boundary changed, and r²SCAN's work of separation was 3.42 J/m². So the half of it around that boundary was held, which can leave the work a few per cent high. 60% of the cell's atoms fit neither grain, so this is a wide layer, perhaps of another phase, whose energy needn't be a sharp boundary's and may depend on the cell.", "r²SCAN": 0.196, "PBEsol": 0.226, "RPBE": 0.237}, {"member": "130°, (22-43)[1-100] symmetric tilt boundary", "note": "In our r²SCAN single points the ω phase lies about 15 meV an atom below hcp, so an ω-like core would be favoured. The grains are distorted even in their middles (an atom's neighbours lie up to 0.16 Å from their places), so the two boundaries interact. 50% of the cell's atoms fit neither grain, so this is a wide layer, perhaps of another phase, whose energy needn't be a sharp boundary's and may depend on the cell.", "r²SCAN": 0.611, "PBEsol": 0.55, "RPBE": 0.573}, {"member": "145°, (11-21)[1-100] symmetric tilt boundary", "note": "In our r²SCAN single points the ω phase lies about 15 meV an atom below hcp, so an ω-like core would be favoured.", "r²SCAN": 0.258, "PBEsol": 0.228, "RPBE": 0.243}, {"member": "162°, (22-41)[1-100] symmetric tilt boundary", "note": "In our r²SCAN single points the ω phase lies about 15 meV an atom below hcp, so an ω-like core would be favoured. The grains are distorted even in their middles (an atom's neighbours lie up to 0.18 Å from their places), so the two boundaries interact. 52% of the cell's atoms fit neither grain, so this is a wide layer, perhaps of another phase, whose energy needn't be a sharp boundary's and may depend on the cell.", "r²SCAN": 0.556, "PBEsol": 0.511, "RPBE": 0.532}], "agreement": {"margin": 0.02, "all methods": {"on_each_member's_sign": {"agree": 11, "disagree": 0}, "on_each_pair's_order": {"agree": 44, "disagree": 1, "too_close_to_tell": 10}}, "PBEsol against r²SCAN": {"on_each_member's_sign": {"agree": 11, "disagree": 0}, "on_each_pair's_order": {"agree": 44, "disagree": 1, "too_close_to_tell": 10}, "mean_difference": -0.0173, "mean_absolute_difference_as_percent_of_the_mean_size": 5.2, "mean_absolute_difference_in_changes_between_members_as_percent_of_their_mean_size": 19.6}, "RPBE against r²SCAN": {"on_each_member's_sign": {"agree": 11, "disagree": 0}, "on_each_pair's_order": {"agree": 44, "disagree": 1, "too_close_to_tell": 10}, "mean_difference": -0.00891, "mean_absolute_difference_as_percent_of_the_mean_size": 4.0, "mean_absolute_difference_in_changes_between_members_as_percent_of_their_mean_size": 15.9}}}, {"quantity": "the work of separation, in J/m²", "methods_and_checks": ["DFT at 0 K in the DFT code, on the lowest form that a search with potentials found, but for any that was set aside. r²SCAN relaxed it, and PBEsol and RPBE are single points, scaled to their own bulk volumes. The parted faces keep the boundary's repeat, with no larger reconstruction, and may keep part of the boundary. This sort missed its lab check, of clean boundaries in metals. The median of three of our higher-energy boundaries stood for a polycrystal. The energies were measured hot, and ours are at 0 K. Works of separation are unchecked."], "members": [{"member": "44°, (11-28)[1-100] symmetric tilt boundary", "note": "In our r²SCAN single points the ω phase lies about 15 meV an atom below hcp, so an ω-like core would be favoured. With all its atoms free, the cleaved cell's thin grains or its second boundary changed, and r²SCAN's work of separation was 2.83 J/m². So the half of it around that boundary was held, which can leave the work a few per cent high. The grains are distorted even in their middles (an atom's neighbours lie up to 0.30 Å from their places), so the two boundaries interact. 71% of the cell's atoms fit neither grain, so this is a wide layer, perhaps of another phase, whose energy needn't be a sharp boundary's and may depend on the cell.", "r²SCAN": 3.17, "PBEsol": 3.28, "RPBE": 2.67}, {"member": "49°, (11-27)[1-100] symmetric tilt boundary", "note": "In our r²SCAN single points the ω phase lies about 15 meV an atom below hcp, so an ω-like core would be favoured. The grains are distorted even in their middles (an atom's neighbours lie up to 0.22 Å from their places), so the two boundaries interact. 64% of the cell's atoms fit neither grain, so this is a wide layer, perhaps of another phase, whose energy needn't be a sharp boundary's and may depend on the cell.", "r²SCAN": 3.11, "PBEsol": 3.26, "RPBE": 2.65}, {"member": "56°, (11-26)[1-100] symmetric tilt boundary", "note": "In our r²SCAN single points the ω phase lies about 15 meV an atom below hcp, so an ω-like core would be favoured. Few or none of the search's random starts led straight to this form, so a lower one may well exist. With all its atoms free, the cleaved cell's thin grains or its second boundary changed, and r²SCAN's work of separation was 2.60 J/m². So the half of it around that boundary was held, which can leave the work a few per cent high. The grains are distorted even in their middles (an atom's neighbours lie up to 0.21 Å from their places), so the two boundaries interact. ", "r²SCAN": 3.25, "PBEsol": 3.41, "RPBE": 2.81}, {"member": "65°, (11-25)[1-100] symmetric tilt boundary", "note": "In our r²SCAN single points the ω phase lies about 15 meV an atom below hcp, so an ω-like core would be favoured. With all its atoms free, the cleaved cell's thin grains or its second boundary changed, and r²SCAN's work of separation was 2.53 J/m². So the half of it around that boundary was held, which can leave the work a few per cent high. The grains are distorted even in their middles (an atom's neighbours lie up to 0.19 Å from their places), so the two boundaries interact. 50% of the cell's atoms fit neither grain, so this is a wide layer, perhaps of another phase, whose energy needn't be a sharp boundary's and may depend on the cell.", "r²SCAN": 3.2, "PBEsol": 3.32, "RPBE": 2.72}, {"member": "77°, (11-24)[1-100] symmetric tilt boundary", "note": "In our r²SCAN single points the ω phase lies about 15 meV an atom below hcp, so an ω-like core would be favoured. A lower candidate was set aside, since its grains had distorted to their middles or its relaxation hadn't ended. With all its atoms free, the cleaved cell's thin grains or its second boundary changed, and r²SCAN's work of separation was 2.90 J/m². So the half of it around that boundary was held, which can leave the work a few per cent high. The grains are distorted even in their middles (an atom's neighbours lie up to 0.15 Å from their places), so the two boundaries interact. 54% of the cell's atoms fit neither grain, so this is a wide layer, perhaps of another phase, whose energy needn't be a sharp boundary's and may depend on the cell.", "r²SCAN": 3.36, "PBEsol": 3.46, "RPBE": 2.85}, {"member": "94°, (11-23)[1-100] symmetric tilt boundary", "note": "In our r²SCAN single points the ω phase lies about 15 meV an atom below hcp, so an ω-like core would be favoured. A lower candidate was set aside, since its grains had distorted to their middles or its relaxation hadn't ended. The grains are distorted even in their middles (an atom's neighbours lie up to 0.14 Å from their places), so the two boundaries interact. 52% of the cell's atoms fit neither grain, so this is a wide layer, perhaps of another phase, whose energy needn't be a sharp boundary's and may depend on the cell.", "r²SCAN": 3.14, "PBEsol": 3.21, "RPBE": 2.64}, {"member": "104°, (22-45)[1-100] symmetric tilt boundary", "note": "In our r²SCAN single points the ω phase lies about 15 meV an atom below hcp, so an ω-like core would be favoured. With all its atoms free, the cleaved cell's thin grains or its second boundary changed, and r²SCAN's work of separation was 2.93 J/m². So the half of it around that boundary was held, which can leave the work a few per cent high. The grains are distorted even in their middles (an atom's neighbours lie up to 0.25 Å from their places), so the two boundaries interact. 61% of the cell's atoms fit neither grain, so this is a wide layer, perhaps of another phase, whose energy needn't be a sharp boundary's and may depend on the cell.", "r²SCAN": 3.2, "PBEsol": 3.26, "RPBE": 2.69}, {"member": "116°, (11-22)[1-100] symmetric tilt boundary", "note": "In our r²SCAN single points the ω phase lies about 15 meV an atom below hcp, so an ω-like core would be favoured. A lower candidate was set aside, since its grains had distorted to their middles or its relaxation hadn't ended. With all its atoms free, the cleaved cell's thin grains or its second boundary changed, and r²SCAN's work of separation was 3.42 J/m². So the half of it around that boundary was held, which can leave the work a few per cent high. 60% of the cell's atoms fit neither grain, so this is a wide layer, perhaps of another phase, whose energy needn't be a sharp boundary's and may depend on the cell.", "r²SCAN": 3.52, "PBEsol": 3.59, "RPBE": 3.01}, {"member": "130°, (22-43)[1-100] symmetric tilt boundary", "note": "In our r²SCAN single points the ω phase lies about 15 meV an atom below hcp, so an ω-like core would be favoured. The grains are distorted even in their middles (an atom's neighbours lie up to 0.16 Å from their places), so the two boundaries interact. 50% of the cell's atoms fit neither grain, so this is a wide layer, perhaps of another phase, whose energy needn't be a sharp boundary's and may depend on the cell.", "r²SCAN": 3.11, "PBEsol": 3.28, "RPBE": 2.68}, {"member": "145°, (11-21)[1-100] symmetric tilt boundary", "note": "In our r²SCAN single points the ω phase lies about 15 meV an atom below hcp, so an ω-like core would be favoured.", "r²SCAN": 3.42, "PBEsol": 3.59, "RPBE": 2.98}, {"member": "162°, (22-41)[1-100] symmetric tilt boundary", "note": "In our r²SCAN single points the ω phase lies about 15 meV an atom below hcp, so an ω-like core would be favoured. The grains are distorted even in their middles (an atom's neighbours lie up to 0.18 Å from their places), so the two boundaries interact. 52% of the cell's atoms fit neither grain, so this is a wide layer, perhaps of another phase, whose energy needn't be a sharp boundary's and may depend on the cell.", "r²SCAN": 3.04, "PBEsol": 3.26, "RPBE": 2.64}], "agreement": {"margin": 0.04, "all methods": {"on_each_member's_sign": {"agree": 11, "disagree": 0}, "on_each_pair's_order": {"agree": 36, "disagree": 1, "too_close_to_tell": 18}}, "PBEsol against r²SCAN": {"on_each_member's_sign": {"agree": 11, "disagree": 0}, "on_each_pair's_order": {"agree": 37, "disagree": 1, "too_close_to_tell": 17}, "mean_difference": 0.127, "mean_absolute_difference_as_percent_of_the_mean_size": 3.9, "mean_absolute_difference_in_changes_between_members_as_percent_of_their_mean_size": 35.8}, "RPBE against r²SCAN": {"on_each_member's_sign": {"agree": 11, "disagree": 0}, "on_each_pair's_order": {"agree": 37, "disagree": 0, "too_close_to_tell": 18}, "mean_difference": -0.471, "mean_absolute_difference_as_percent_of_the_mean_size": 14.6, "mean_absolute_difference_in_changes_between_members_as_percent_of_their_mean_size": 26.7}}}, {"quantity": "the excess volume, in Å³/Å²", "methods_and_checks": ["DFT at 0 K in the DFT code, on the lowest form that a search with potentials found, but for any that was set aside. r²SCAN relaxed it, and PBEsol and RPBE are single points, scaled to their own bulk volumes. The parted faces keep the boundary's repeat, with no larger reconstruction, and may keep part of the boundary. This sort missed its lab check, of clean boundaries in metals. The median of three of our higher-energy boundaries stood for a polycrystal. The energies were measured hot, and ours are at 0 K. Works of separation are unchecked."], "members": [{"member": "44°, (11-28)[1-100] symmetric tilt boundary", "note": "In our r²SCAN single points the ω phase lies about 15 meV an atom below hcp, so an ω-like core would be favoured. With all its atoms free, the cleaved cell's thin grains or its second boundary changed, and r²SCAN's work of separation was 2.83 J/m². So the half of it around that boundary was held, which can leave the work a few per cent high. The grains are distorted even in their middles (an atom's neighbours lie up to 0.30 Å from their places), so the two boundaries interact. 71% of the cell's atoms fit neither grain, so this is a wide layer, perhaps of another phase, whose energy needn't be a sharp boundary's and may depend on the cell.", "r²SCAN": -0.02}, {"member": "49°, (11-27)[1-100] symmetric tilt boundary", "note": "In our r²SCAN single points the ω phase lies about 15 meV an atom below hcp, so an ω-like core would be favoured. The grains are distorted even in their middles (an atom's neighbours lie up to 0.22 Å from their places), so the two boundaries interact. 64% of the cell's atoms fit neither grain, so this is a wide layer, perhaps of another phase, whose energy needn't be a sharp boundary's and may depend on the cell.", "r²SCAN": 0.05}, {"member": "56°, (11-26)[1-100] symmetric tilt boundary", "note": "In our r²SCAN single points the ω phase lies about 15 meV an atom below hcp, so an ω-like core would be favoured. Few or none of the search's random starts led straight to this form, so a lower one may well exist. With all its atoms free, the cleaved cell's thin grains or its second boundary changed, and r²SCAN's work of separation was 2.60 J/m². So the half of it around that boundary was held, which can leave the work a few per cent high. The grains are distorted even in their middles (an atom's neighbours lie up to 0.21 Å from their places), so the two boundaries interact. ", "r²SCAN": 0.15}, {"member": "65°, (11-25)[1-100] symmetric tilt boundary", "note": "In our r²SCAN single points the ω phase lies about 15 meV an atom below hcp, so an ω-like core would be favoured. With all its atoms free, the cleaved cell's thin grains or its second boundary changed, and r²SCAN's work of separation was 2.53 J/m². So the half of it around that boundary was held, which can leave the work a few per cent high. The grains are distorted even in their middles (an atom's neighbours lie up to 0.19 Å from their places), so the two boundaries interact. 50% of the cell's atoms fit neither grain, so this is a wide layer, perhaps of another phase, whose energy needn't be a sharp boundary's and may depend on the cell.", "r²SCAN": 0.1}, {"member": "77°, (11-24)[1-100] symmetric tilt boundary", "note": "In our r²SCAN single points the ω phase lies about 15 meV an atom below hcp, so an ω-like core would be favoured. A lower candidate was set aside, since its grains had distorted to their middles or its relaxation hadn't ended. With all its atoms free, the cleaved cell's thin grains or its second boundary changed, and r²SCAN's work of separation was 2.90 J/m². So the half of it around that boundary was held, which can leave the work a few per cent high. The grains are distorted even in their middles (an atom's neighbours lie up to 0.15 Å from their places), so the two boundaries interact. 54% of the cell's atoms fit neither grain, so this is a wide layer, perhaps of another phase, whose energy needn't be a sharp boundary's and may depend on the cell.", "r²SCAN": 0.17}, {"member": "94°, (11-23)[1-100] symmetric tilt boundary", "note": "In our r²SCAN single points the ω phase lies about 15 meV an atom below hcp, so an ω-like core would be favoured. A lower candidate was set aside, since its grains had distorted to their middles or its relaxation hadn't ended. The grains are distorted even in their middles (an atom's neighbours lie up to 0.14 Å from their places), so the two boundaries interact. 52% of the cell's atoms fit neither grain, so this is a wide layer, perhaps of another phase, whose energy needn't be a sharp boundary's and may depend on the cell.", "r²SCAN": 0.14}, {"member": "104°, (22-45)[1-100] symmetric tilt boundary", "note": "In our r²SCAN single points the ω phase lies about 15 meV an atom below hcp, so an ω-like core would be favoured. With all its atoms free, the cleaved cell's thin grains or its second boundary changed, and r²SCAN's work of separation was 2.93 J/m². So the half of it around that boundary was held, which can leave the work a few per cent high. The grains are distorted even in their middles (an atom's neighbours lie up to 0.25 Å from their places), so the two boundaries interact. 61% of the cell's atoms fit neither grain, so this is a wide layer, perhaps of another phase, whose energy needn't be a sharp boundary's and may depend on the cell.", "r²SCAN": 0.01}, {"member": "116°, (11-22)[1-100] symmetric tilt boundary", "note": "In our r²SCAN single points the ω phase lies about 15 meV an atom below hcp, so an ω-like core would be favoured. A lower candidate was set aside, since its grains had distorted to their middles or its relaxation hadn't ended. With all its atoms free, the cleaved cell's thin grains or its second boundary changed, and r²SCAN's work of separation was 3.42 J/m². So the half of it around that boundary was held, which can leave the work a few per cent high. 60% of the cell's atoms fit neither grain, so this is a wide layer, perhaps of another phase, whose energy needn't be a sharp boundary's and may depend on the cell.", "r²SCAN": 0.06}, {"member": "130°, (22-43)[1-100] symmetric tilt boundary", "note": "In our r²SCAN single points the ω phase lies about 15 meV an atom below hcp, so an ω-like core would be favoured. The grains are distorted even in their middles (an atom's neighbours lie up to 0.16 Å from their places), so the two boundaries interact. 50% of the cell's atoms fit neither grain, so this is a wide layer, perhaps of another phase, whose energy needn't be a sharp boundary's and may depend on the cell.", "r²SCAN": 0.07}, {"member": "145°, (11-21)[1-100] symmetric tilt boundary", "note": "In our r²SCAN single points the ω phase lies about 15 meV an atom below hcp, so an ω-like core would be favoured.", "r²SCAN": -0.05}, {"member": "162°, (22-41)[1-100] symmetric tilt boundary", "note": "In our r²SCAN single points the ω phase lies about 15 meV an atom below hcp, so an ω-like core would be favoured. The grains are distorted even in their middles (an atom's neighbours lie up to 0.18 Å from their places), so the two boundaries interact. 52% of the cell's atoms fit neither grain, so this is a wide layer, perhaps of another phase, whose energy needn't be a sharp boundary's and may depend on the cell.", "r²SCAN": 0.07}]}]}